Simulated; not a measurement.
{"formula": "CeOs2Si2", "space_group": "I4/mmm", "property": "electric field gradients and quadrupole couplings", "method": {"name": "r²SCAN", "program": "dft", "known_error": "These runs use the DFT code's usual PAW data, as the ground state did."}, "notes": ["The gradients are for atoms at rest. Vzz is the tensor's principal value of largest size. A coupling is the size of eQVzz/h, for the isotope's tabulated quadrupole moment Q (Stone, IAEA, INDC(NDS)-0833, 2021).", "Spin–orbit coupling is left out, which can move the gradients at and beside Ce and Os. In our tests it moved some heavy elements' by next to nothing, and Bi's in Bi₂Se₃ by over half.", "We haven't compared a gradient at Os with measurement, so the known error doesn't cover it.", "The gradients are those of the magnetic state, whose order, uneven filling of the orbitals or slight distortion can give a site a gradient or an asymmetry that the structure's symmetry forbids. Where it makes a site's atoms differ, the largest is given. An NQR line leaves out the hyperfine field of that order, which would split it.", "The remaining notes are on the crystal's structure and ground state.", "r²SCAN leaves the 4f electron of trivalent Ce at the Fermi level, which can make an insulator a metal. A partly filled 4f shell has several states in r²SCAN, and a calculation can end in one that is up to 0.1 eV per atom above the lowest.", "r²SCAN can give a metal moments that are too large, or that the real one lacks, and can choose the wrong order."], "caution": "Some of these results are doubtful; see the notes after them.", "values": {"sites": {"Ce": {"Vzz_1e21_V_per_m2": null}, "Os": {"Vzz_1e21_V_per_m2": 15.5, "asymmetry": 0.0, "Vzz_axis": "along c", "isotope": "189Os", "quadrupole_coupling_size_MHz": 322, "highest_NQR_line_MHz": 161}, "Si": {"Vzz_1e21_V_per_m2": 2.41, "asymmetry": 0.0}}}, "structure": {"cell": {"a": 4.204, "c": 9.755}, "sites": [["Ce", "2a", 0, 0, 0], ["Os", "4d", 0, 0.5, 0.25], ["Si", "4e", 0, 0, 0.367]], "relaxed_in": "r²SCAN", "starting_structure": "a calculated one from the Materials Project"}, "ground_state": {"method": "r²SCAN", "program": "dft", "energy_above_hull_meV_per_atom": 0, "magnetic_order": "ferromagnetic"}, "notes_on_the_results": {"notes": ["In 10²¹ V/m², Vzz comes out as −18.9 (asymmetry 0.00) at Ce. That isn't given as a value, since the f shell may be partly filled, and this calculation can't be relied on for which of its orbitals are filled.", "By Löwdin's projections in the DFT code, Os's d orbitals hold 7.22 electrons, and dxy + dx²−y² − (dxz + dyz)/2 − dz² is −0.16, with z along the axis of Vzz. These counts move charge from anions to cations, so they compare only between sites with like neighbours, and to about 0.03 electron. A positive imbalance makes Vzz more positive, but uneven p orbitals, which aren't counted, often outweigh it.", "At Si, a coarser mesh of k-points may change the gradient by up to a quarter, or by 0.04 × 10²¹ V/m² where it is small."]}, "run_times": {"this_property": ["r²SCAN single point with electric field gradients (5 atoms, 4,800 k-points, spin-polarised): 1.7 min on 4 vCPUs (Intel Xeon).", "r²SCAN single point with electric field gradients on a coarser k-mesh as a check (5 atoms, 2,025 k-points, spin-polarised): 96 s on 4 vCPUs (Intel Xeon).", "r²SCAN single point (5 atoms, 1,152 k-points, spin-polarised): 82 s on 4 vCPUs (AMD EPYC).", "Together these used 19 vCPU-minutes."]}}